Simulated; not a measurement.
{"formula": "ZrPt", "space_group": "Cmcm", "property": "relaxed structure and ground state", "method": {"name": "optB88-vdW", "program": "VASP 6.6.1", "in_general": "The crystal is relaxed with density functional theory in VASP, a plane-wave PAW code, using optB88-vdW, a nonlocal van der Waals functional, with spin. DFT starts from a learned potential's guess (PET-MAD or PET-OMat) where that lies near the starting structure, and from the starting structure too where the guess goes far. A few collinear magnetic orders are tried wherever a moment survives, and the relaxation keeps the starting symmetry unless such an order lowers it. All this is at 0 K, for perfectly ordered crystals, without zero-point energy, spin–orbit coupling or a Hubbard U. VASP gives the energies, forces and stresses, and our own optimiser moves the atoms and the cell, with the stress corrected for the finite cutoff."}, "structure": {"cell": {"a": 3.463, "b": 10.409, "c": 4.292}, "sites": [["Zr", "4c", 0, 0.1414, 0.25], ["Pt", "4c", 0, 0.4067, 0.25]], "relaxed_in": "optB88-vdW", "starting_structure": "a calculated one from the Materials Project", "before_relaxation": {"space_group": "Cmcm", "cell": {"a": 3.433, "b": 10.407, "c": 4.282}, "sites": [["Zr", "4c", 0, 0.1413, 0.25], ["Pt", "4c", 0, 0.4077, 0.25]]}}, "values": {"volume_Å3_per_atom": 19.34, "density_g_per_cm3": 12.29, "formation_energy_eV_per_atom": -1.163, "band_gap_eV": 0.0, "magnetic_order": "none"}, "notes_on_the_results": {"notes": ["Relaxed ZrPt: space group Cmcm, 4 atoms in the primitive cell, 19.34 Å³ per atom, 12.29 g/cm³", "Neighbours: Zr has 7 Pt (1 at 2.76, 4 at 2.80 and 2 at 2.99 Å) and 8 Zr (2 at 3.46, 4 at 3.57 and 2 at 3.64 Å). Pt has 7 Zr (1 at 2.76, 4 at 2.80 and 2 at 2.99 Å) and 2 Pt at 2.89 Å.", "Formation energy: −1.163 eV per atom, from hcp Zr (space group P6_3/mmc) and fcc Pt (space group Fm-3m).", "Magnetism: no moments. No lower state came from starting with parallel spins.", "Band gap (optB88-vdW): none, so it is a metal. The density of states at the Fermi level, averaged over about 0.1 eV, is 0.42 per eV per atom."]}, "run_times": {"this_calculation": ["VASP, optB88-vdW single point, 3 runs (4 atoms, light settings): from 26 s (270 k-points) to 58 s (270 k-points, spin-polarised) on 16 vCPUs (Intel Xeon), summing to 2.1 min.", "The learned potential PET-OMat, finite-difference Hessian to precondition DFT's relaxation, 2 runs (4 atoms): 10 s each on 4 vCPUs (AMD EPYC).", "VASP, optB88-vdW relaxation, 2 runs (4 atoms, 4 steps): 1.9 min (240 k-points) and 7.8 min (1,440 k-points) on 16 vCPUs.", "VASP, optB88-vdW single point with band energies (4 atoms, 576 k-points, bands at 244 k-points): 78 s on 16 vCPUs (Intel Xeon).", "Together these used 3.5 vCPU-hours."]}}